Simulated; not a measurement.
{"formula": "B0.938Fe0.062As", "space_group": "F-43m", "property": "random alloy", "of": {"alloy": "B1-xFexAs", "x": 0.062}, "method": {"name": "r²SCAN on a special quasirandom cell of 64 atoms, at 0 K and without the entropy of mixing", "program": "The DFT code, and icet 4.0 for the arrangement", "known_error": "We have no test on such alloys, and in our tests on eight alloys of two metals, the mixing energy missed the measured or fitted one by 17 meV per atom on average, and by 48 in Cu–Au."}, "notes": ["In our tests two codes' mixing energies differed by up to 1.3 meV per atom, which here would be 0.04 eV in the interaction parameter.", "The cell's spins were started in the antiferromagnetic order that was found for FeAs. No other start was tried, so a lower state may exist, and a real alloy's spins may be disordered. The mixing energy is taken from each end member's own lowest state, which for BAs has no moments.", "In our tests on metals, r²SCAN made strong magnets' moments 14% too large on average, and gave moments to many that have no magnetic order, which can also shift a mixing energy.", "Without a U, r²SCAN's gap in a compound with moments on an open d shell can be several times too narrow, or missing.", "The cell holds only 2 Fe atoms, so it is a rough stand-in for a random alloy.", "The distances are means over each shared site's 4 nearest atoms.", "r²SCAN puts the magnetic metals Cr, Fe and Co too low in energy beside many of their compounds, so one that has been made can seem unstable, most of all where that element is among its competing phases. In our tests, the formation energies of CoSb, Co₂P, Zr₂Co, HfCo₂, FeGe, FeSi and Cr₃Si lay about 0.1 to 0.2 eV per atom above measured ones, but those of Pt's alloys with Cr or Fe (CrPt₃, FePt, FePt₃ and Fe₃Pt) lay about as far below."], "caution": "Some of these results are doubtful; see the notes after them.", "structure": {"cell": {"a": 4.822}, "sites": [[{"B": 0.938, "Fe": 0.062}, "4a", 0, 0, 0], ["As", "4c", 0.25, 0.25, 0.25]], "relaxed_in": "r²SCAN", "starting_structure": "one between the relaxed BAs and FeAs, both begun in the structure of BAs, which is a measured one from the Crystallography Open Database"}, "values": {"mixing_energy_meV_per_atom": 50.9, "interaction_parameter_eV_per_shared_site": 1.738, "formation_energy_eV_per_atom": -0.033, "net_spin_moment_μB_per_atom": 0.0, "mean_sizes_of_spin_moments_in_atomic_spheres_μB": {"Fe": 2.0}, "density_g_per_cm3": 5.25, "volume_Å3_per_atom": 14.01, "volume_above_vegards_law_percent": -0.5, "mean_nearest_neighbour_distances_Å": {"B–As": 2.08, "Fe–As": 2.26}}, "ground_state": {"method": "r²SCAN", "program": "dft", "energy_above_hull_meV_per_atom": 94}, "notes_on_the_results": {"notes": ["The cell has no gap in r²SCAN, so HSE06 wasn't run.", "By a learned potential, FeAs would distort in this structure and gain 301 meV per atom. Its energy and volume leave that out, while the alloy's cell was free to distort, so the mixing energy may be too low, and the departure from Vegard's law may be the distortion's.", "Among measured and predicted phases the hull is of B6As (R-3m), As and FeAs2 (Pnnm), and lies 43 meV per atom below the end members in this structure, from which the mixing energy is taken.", "The mixing energy takes the end members on the cell's own k-points, and would be 50.8 meV per atom with them on their usual meshes. In our tests on small cells of metals, the k-points left errors of up to 4 meV per atom in the mixing energy.", "The structure is the supercell's average, in BAs's symmetry, and the atoms lie up to 0.45 Å from its sites. A learned potential took the relaxation's first steps, and DFT finished it.", "The formation energy is relative to α-rhombohedral B, ferromagnetic bcc Fe and black As (not its usual form)."]}, "run_times": {"this_property": ["r²SCAN single point, 2 runs (2 atoms): 2 s (7×7×7 k-mesh, spin-polarised) and 3 s (11×11×11 k-mesh) on 4 vCPUs (AMD EPYC).", "r²SCAN relaxation (2 atoms, 7×7×7 k-mesh, 4 steps): 3 s on 4 vCPUs (Intel Xeon 6975P-C).", "r²SCAN single point with band energies, 2 runs (2 atoms, 7×7×7 k-mesh): 2 s (bands at 8 k-points) and 5 s (bands at 73 k-points) on 4 vCPUs (AMD EPYC).", "The learned potential PET-OMat, first guess at the structure, which DFT may not use (2 atoms): 12 s on 4 vCPUs (AMD EPYC).", "r²SCAN single point, 11 runs: from 4 s (2 atoms, 11×11×11 k-mesh, light settings) to 30 s (8 atoms, 432 k-points, spin-polarised, light settings) on 4 vCPUs (Intel Xeon), summing to 2.2 min.", "r²SCAN single point, 2 runs (spin-polarised): 45 s (8 atoms, 768 k-points) and 2.6 min (64 atoms, 96 k-points) on 16 vCPUs (AMD EPYC).", "r²SCAN relaxation, 5 runs (spin-polarised): from 7 s (2 atoms, 9×9×9 k-mesh, 4 steps) to 38 s (2 atoms, 17×17×17 k-mesh, 4 steps) on 4 vCPUs (Intel Xeon), summing to 95 s.", "r²SCAN relaxation, 3 runs (spin-polarised): from 14 s (4 atoms, 2,704 k-points, 6 steps) to 4.6 min (64 atoms, 48 k-points, 7 steps) on 16 vCPUs, summing to 5.5 min.", "r²SCAN single point with band energies, 3 runs (8 atoms, 600 k-points, spin-polarised): from 9 s (bands at 115 k-points) to 63 s (bands at 400 k-points) on 16 vCPUs, summing to 88 s.", "The learned potential PET-OMat, relaxations of the shaken end members, with the choice of their supercell (64 atoms): 78 s on 4 vCPUs (Intel Xeon).", "icet and the learned potential PET-OMat, search for a special quasirandom structure, and its relaxation to start DFT from (64 atoms): 19 s on 4 vCPUs (Intel Xeon).", "Together these used 3.1 vCPU-hours.", "Its runs, timed or not, include those on its pure end members."]}}